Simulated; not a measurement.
{"formula": "MoF5", "space_group": "C2/c", "property": "band gap", "method": {"name": "HSE06, without phonons or spin–orbit coupling", "program": "dft", "known_error": "In our one test on a magnet of a 4d or 5d metal HSE06's gap was about 2 eV wider than the measured one, and in 44 magnetic insulators of 3d metals it missed by 0.7 eV on average."}, "notes": ["The least direct gap is taken within one spin.", "HSE06's band edges were sought on its k-mesh, at points where the ground state's bands lie at or near their edges, and where its own levels pointed to a narrower gap. So a place that symmetry doesn't fix is usually taken from those bands, and is only rough.", "An atomic sphere holds only a third to three quarters of a 4d or 5d ion's spin.", "Coordinates of k are in the reciprocal axes of the conventional cell.", "The remaining notes are on the crystal's structure and ground state.", "r²SCAN+U+rVV10 can choose the wrong magnetic order, or give one to a crystal that really has none.", "A U can give moments to a compound with one d electron that really has none, as it does the metal SrVO₃, and VO₂, whose ions really pair."], "caution": "The crystal's structure or ground state is in some doubt; see the notes after the results.", "structure": {"cell": {"a": 9.556, "b": 4.802, "c": 7.48, "beta": 113.54}, "sites": [["Mo", "4a", 0, 0, 0], ["F", "4e", 0, 0.1569, 0.25], ["F", "8f", 0.0955, 0.3145, 0.9587], ["F", "8f", 0.1918, 0.1419, 0.6371]], "relaxed_in": "r²SCAN+U+rVV10 (U = 2.7 eV on Mo)", "starting_structure": "a calculated one from the Materials Project"}, "values": {"band_gap_eV": 1.87, "gap_type": "indirect", "valence_top_at": "near k = (0.59, 0, −0.3)", "conduction_bottom_at": "zone-boundary point k = (0.5, 0.5, 0)", "least_direct_gap_eV": 1.91, "least_direct_gap_at": "Γ", "sizes_of_the_largest_moments_within_atomic_spheres_μB": {"Mo": 0.5}}, "ground_state": {"method": "r²SCAN+U+rVV10", "program": "dft", "energy_above_hull_meV_per_atom": 53, "band_gap_eV": 1.46, "magnetic_order": "ferromagnetic", "kind_of_order_is_decided_in_this_method": false}, "notes_on_the_results": {"notes": ["Both edges belong to the majority spin.", "The remaining notes are on the crystal's structure and ground state.", "The crystal's relaxation moved far from the starting structure.", "The crystal lies 53 meV per atom above another structure of this formula, one from the Materials Project in space group C2/m.", "The magnetic order is undecided, since the lowest states are too close to rank with confidence.", "The gap in r²SCAN+U+rVV10 may be too narrow, but a U on Mo or W can also open a gap in a crystal that is really a metal."]}, "run_times": {"this_property": ["HSE06 single point with band energies, 2 runs (12 atoms, 60 k-points, bands at 6 k-points, spin-polarised): 31 to 36 s each on 16 vCPUs (AMD EPYC).", "PBEsol+U single point, 2 runs (12 atoms, 18 k-points, spin-polarised): 5 s each on 4 vCPUs (AMD EPYC).", "PBEsol+U search for the lowest filling of the orbitals (12 atoms, 18 k-points, spin-polarised, light settings): 54 s on 4 vCPUs (AMD EPYC).", "Together these used 22 vCPU-minutes."]}}